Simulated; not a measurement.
{"formula": "Rb2CaCrCl6", "space_group": "I4/mmm", "property": "relaxed structure and formation energy", "method": {"name": "r²SCAN+U+rVV10 (U = 1 eV on Cr)", "program": "dft", "known_error": "On oxides and halides with a U in our tests, it missed measured formation enthalpies by 0.03 eV per atom and volumes by 2% on average. Its competing phases and elements may have used any of our builds. Put on one zero, their energies agreed within 0.13 meV per atom in nine of ten, but about one magnetic run in fifty ended in another state."}, "notes": ["A learned potential took the relaxation's first steps, and DFT finished it. No distortion of lower symmetry was looked for, except any that an order of spins or orbitals brings, so the crystal may be unstable against one.", "The hull is built from a list of measured and predicted phases of these elements, in the same method. Most of those were relaxed by a learned potential and then loosely by DFT, which in a few left the potential's cell as it was.", "The energies of the metals with a U, and of O₂, F₂ and Cl₂, each have a shift that is fitted to measured formation enthalpies.", "A label such as Cl1 counts that element's sites, in the structure's order.", "The formation energy is relative to bcc Rb, fcc Ca, Cr's fitted energy and Cl₂'s fitted energy.", "Our list of phases has no other structure of this formula, so none was compared.", "Its gap is called direct or indirect in the zone of the magnetic cell, which is twice as large as the crystal's primitive cell and folds its bands.", "In our tests on five chlorides and bromides, the gap in r²SCAN with a U was up to 1.5 eV too narrow.", "r²SCAN+U+rVV10 can choose the wrong magnetic order, or give one to a crystal that really has none.", "With a U, an order of the d orbitals can distort a crystal far more than it really does."], "caution": "Some of these results are doubtful; see the notes after them.", "structure": {"cell": {"a": 7.171, "c": 10.703}, "sites": [["Rb", "4d", 0, 0.5, 0.25], ["Ca", "2a", 0, 0, 0], ["Cr", "2b", 0, 0, 0.5], ["Cl", "4e", 0, 0, 0.2476], ["Cl", "8h", 0.2635, 0.2635, 0]], "relaxed_in": "r²SCAN+U+rVV10 (U = 1 eV on Cr)", "before_relaxation": {"source": "a calculated one from the Alexandria database", "space_group": "Fm-3m", "cell": {"a": 10.447}, "sites": [["Rb", "8c", 0.25, 0.25, 0.25], ["Ca", "4a", 0, 0, 0], ["Cr", "4b", 0.5, 0.5, 0.5], ["Cl", "24e", 0.26, 0, 0]]}}, "values": {"formation_energy_eV_per_atom": -2.145, "energy_above_hull_meV_per_atom": 21, "band_gap_eV": 1.36, "gap_is_direct": false, "least_direct_gap_eV": 1.41, "density_g_per_cm3": 2.87, "volume_Å3_per_atom": 27.52, "magnetic_order": "antiferromagnetic", "kind_of_order_is_decided_in_this_method": true, "net_moment_μB_per_formula_unit": 0.0, "dimensions_of_bonding": 3, "is_polar": false, "nearest_neighbours_Å": {"Cr–Cl": 2.4, "Ca–Cl": 2.65, "Rb–Cl": 3.59}, "neighbours": {"Rb": "12 Cl (4 at 3.59 and 8 at 3.69 Å) [RbCl₁₂ cuboctahedron]", "Ca": "6 Cl (2 at 2.65 and 4 at 2.67 Å) [CaCl₆ octahedron]", "Cr": "6 Cl (4 at 2.40 and 2 at 2.70 Å) [CrCl₆ octahedron, uneven bonds]", "Cl1": "1 Ca at 2.65 Å, 1 Cr at 2.70 Å and 4 Rb at 3.59 Å", "Cl2": "1 Cr at 2.40 Å, 1 Ca at 2.67 Å and 4 Rb at 3.69 Å"}, "lowest_mixture_of_other_formulas": [{"formula": "RbCaCl3", "space_group": "Pnma", "share_of_atoms": 0.5, "formation_energy_eV_per_atom": -2.578, "structure_is_from": "Alexandria"}, {"formula": "RbCrCl3", "space_group": "C2/c", "share_of_atoms": 0.5, "formation_energy_eV_per_atom": -1.752, "structure_is_from": "the Materials Project"}], "energy_above_that_mixture_meV_per_atom": 21}, "notes_on_the_results": {"notes": ["The crystal's relaxation began in space group Fm-3m with 10 atoms in the primitive cell, and didn't keep that symmetry.", "Through its 6 Cl, Ca shares corners with 6 Cr. Through its 6 Cl, Cr shares corners with 6 Ca. That count leaves out Rb.", "The spins lie 7.2 Å or more apart and hardly couple, so they would be paramagnetic at all but the lowest temperatures.", "Occupations of the d shells' natural orbitals, out of 1 for each spin, with U = 1 eV on Cr: Cr, majority 0.99 × 3, 0.98, 0.25 and minority 0.16, 0.09, 0.05, 0.04 × 2.", "The electrons with a U may settle in several states, and this is the lowest that a search found in this cell. The orbitals with a U have less symmetry than the starting structure, and the atoms were free to follow."]}, "run_times": {"relaxation_and_ground_state": ["The learned potential PET-OMat, first guess at the structure, which DFT may not use (10 atoms): 9 s on 4 vCPUs (AMD EPYC).", "r²SCAN+U+rVV10 single point (10 atoms, 4×4×4 k-mesh, spin-polarised): 50 s on 4 vCPUs (Intel Xeon).", "r²SCAN+U+rVV10 search for the lowest filling of the orbitals, 3 runs (spin-polarised, light settings): from 26 s (20 atoms, 4 k-points) to 2.0 min (10 atoms, 2×2×2 k-mesh) on 4 vCPUs (Intel Xeon), summing to 2.9 min.", "r²SCAN+U+rVV10 single point, 13 runs (spin-polarised): from 10 s (10 atoms, 75 k-points) to 45 s (20 atoms, 16 k-points, light settings) on 4 vCPUs (Intel Xeon), summing to 4.8 min.", "r²SCAN+U+rVV10 single point, 3 runs (20 atoms, spin-polarised): from 8 s (32 k-points, light settings) to 13 s (72 k-points) on 16 vCPUs (Intel Xeon), summing to 34 s.", "r²SCAN+U+rVV10 relaxation, 2 runs (10 atoms, spin-polarised): 18 s (75 k-points, 7 steps) and 20 s (4×4×4 k-mesh, 5 steps) on 16 vCPUs (Intel Xeon).", "r²SCAN+U+rVV10 single point with band energies, 3 runs (20 atoms, 72 k-points, spin-polarised): from 17 s (bands at 7 k-points) to 37 s (bands at 25 k-points) on 16 vCPUs (Intel Xeon), summing to 83 s.", "Together these used 76 vCPU-minutes."]}}